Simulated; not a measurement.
{"formula": "TlY(SO4)2", "space_group": "P-3m1", "property": "phonon spectrum", "method": {"name": "harmonic phonons by finite displacements in r²SCAN", "program": "Our DFT code for the forces and phonopy 4.13 for the interpolation, with our own scripts for the force constants and sums", "known_error": "In our tests of r²SCAN, 11 of 136 crystals with a measured structure had an imaginary mode, and in 7 crystals whose lowest mode was at 20i to 73i cm⁻¹, VASP's lay within 9 cm⁻¹ of it."}, "notes": ["The force constants are from frozen waves at 4 distinct wavevectors, on a superlattice that is at least 10 Å across.", "The LO–TO splitting is from Born charges and ε∞ found by perturbation theory in our DFT code with r²SCAN.", "The zone's boundary is listed only where a wave doubles the cell.", "The dispersion's lines are in the reciprocal axes of the conventional cell, and run from Γ up to the wave that doubles the primitive cell. A point with * is interpolated, which is least sure for the lowest branches, and can make a real mode imaginary. At ζ = 0 the longitudinal modes have their shift for that direction.", "A negative frequency is an imaginary one.", "The vibrations are calculated without spin–orbit coupling, which can shift them with such heavy atoms.", "The remaining notes are on the crystal's structure and ground state.", "The gap in r²SCAN is typically 20 to 30% too narrow, by our tests.", "With spin–orbit coupling a gap in r²SCAN is usually too narrow, so it needn't be nearer the real one than the gap without."], "caution": "Some of these results are doubtful; see the notes after them.", "structure": {"cell": {"a": 5.437, "c": 8.027}, "sites": [["Tl", "1a", 0, 0, 0], ["Y", "1b", 0, 0, 0.5], ["S", "2d", "1/3", "2/3", 0.2627], ["O", "2d", "1/3", "2/3", 0.0826], ["O", "6i", 0.186, 0.814, 0.3293]], "relaxed_in": "r²SCAN", "starting_structure": "a calculated one, made by putting other elements into a structure from the Materials Project or the Crystallography Open Database and relaxing it with the learned potential PET-OMat"}, "values": {"has_imaginary_modes": true, "most_imaginary_frequency_cm-1": -57, "most_imaginary_at": "Γ", "highest_frequency_cm-1": 1282, "optical_frequencies_at_gamma_cm-1": [-57, 19, 19, 20, 20, 63, 63, 96, 96, 164, 164, 198, 215, 215, 266, 416, 416, 431, 431, 577, 598, 625, 625, 626, 626, 1042, 1047, 1047, 1049, 1049, 1058, 1212, 1281], "frequencies_at_zone_boundary_cm-1": {"A": [-57, -33, -33, 22, 22, 35, 35, 47, 61, 63, 109, 109, 151, 151, 199, 219, 219, 321, 419, 419, 429, 429, 595, 598, 624, 624, 627, 627, 1047, 1047, 1048, 1048, 1054, 1058, 1274, 1282], "M": [-38, -4, 13, 36, 41, 45, 85, 88, 116, 117, 130, 135, 158, 158, 201, 216, 223, 256, 414, 423, 424, 433, 582, 587, 624, 629, 634, 636, 1042, 1044, 1049, 1052, 1070, 1201, 1228, 1229], "L": [-35, 28, 34, 36, 47, 50, 79, 92, 113, 123, 127, 136, 151, 161, 193, 214, 226, 256, 413, 425, 427, 432, 581, 587, 622, 630, 630, 639, 1041, 1044, 1048, 1052, 1081, 1177, 1225, 1236]}, "dispersion_cm-1": {"(ζ, 0, 0)": {"ζ = 0": [-57, 0, 0, 0, 19, 20, 20, 35, 63, 63, 96, 96, 164, 164, 198, 215, 266, 290, 416, 417, 431, 431, 577, 598, 625, 625, 626, 630, 1042, 1047, 1049, 1049, 1058, 1179, 1212, 1281], "ζ = 1/4*": [-46, 15, 23, 31, 45, 49, 56, 71, 90, 95, 112, 115, 158, 164, 187, 217, 245, 277, 415, 422, 428, 430, 578, 593, 620, 629, 632, 635, 1042, 1047, 1049, 1051, 1061, 1191, 1214, 1261], "ζ = 1/2": [-38, -4, 13, 36, 41, 45, 85, 88, 116, 117, 130, 135, 158, 158, 201, 216, 223, 256, 414, 423, 424, 433, 582, 587, 624, 629, 634, 636, 1042, 1044, 1049, 1052, 1070, 1201, 1228, 1229]}, "(ζ, ζ, 0)": {"ζ = 0": [-57, 0, 0, 0, 19, 20, 20, 35, 63, 63, 96, 96, 164, 164, 198, 215, 266, 290, 416, 417, 431, 431, 577, 598, 625, 625, 626, 630, 1042, 1047, 1049, 1049, 1058, 1179, 1212, 1281], "ζ = 1/3*": [-33, 23, 23, 42, 69, 69, 90, 106, 106, 124, 127, 127, 162, 162, 190, 225, 233, 233, 413, 424, 424, 433, 584, 584, 621, 622, 640, 640, 1038, 1038, 1060, 1068, 1068, 1198, 1223, 1223], "ζ = 1/2": [-38, -4, 13, 36, 41, 45, 85, 88, 116, 117, 130, 135, 158, 158, 201, 216, 223, 256, 414, 423, 424, 433, 582, 587, 624, 629, 634, 636, 1042, 1044, 1049, 1052, 1070, 1201, 1228, 1229]}, "(0, 0, ζ)": {"ζ = 0": [-57, 0, 0, 0, 19, 19, 20, 20, 63, 82, 96, 96, 164, 164, 198, 215, 215, 320, 416, 416, 431, 431, 594, 598, 625, 625, 626, 626, 1047, 1047, 1049, 1049, 1054, 1058, 1274, 1281], "ζ = 1/4*": [-57, -25, -25, 16, 16, 27, 32, 32, 63, 75, 102, 102, 158, 158, 199, 217, 217, 321, 417, 417, 430, 430, 595, 598, 624, 624, 627, 627, 1047, 1047, 1049, 1049, 1054, 1058, 1274, 1282], "ζ = 1/2": [-57, -33, -33, 22, 22, 35, 35, 47, 61, 63, 109, 109, 151, 151, 199, 219, 219, 321, 419, 419, 429, 429, 595, 598, 624, 624, 627, 627, 1047, 1047, 1048, 1048, 1054, 1058, 1274, 1282]}}, "density_of_states": {"bin_width_cm-1": 100, "percent_of_modes": [21, 17, 8, 0, 11, 6, 11, 0, 0, 0, 14, 3, 6], "percent_imaginary": 2.8}, "mean_frequency_cm-1": null, "zero_point_energy_meV_per_atom": null, "vibrational_entropy_J_per_K_mol_atoms": null, "isochoric_heat_capacity_J_per_K_mol_atoms": null}, "ground_state": {"method": "r²SCAN", "program": "our DFT code", "energy_above_hull_meV_per_atom": 23, "magnetic_order": "none"}, "notes_on_the_results": {"notes": ["There are imaginary modes at 4 of the 4 wavevectors that were calculated. The lowest calculated mode is 57i cm⁻¹ at Γ. It has 100% of its kinetic energy on O, and moves the atoms mostly perpendicular to c. O moves furthest. So the crystal would distort at 0 K, unless zero-point motion prevents it. Heat can make such a structure stable, which harmonic phonons can't show.", "The optical frequencies at Γ are without the shift of the longitudinal modes, which takes none above the highest.", "The sums over the modes don't count as values, since they need every mode to be real. With every imaginary mode, which is 2.8% of all, taken as a real one of the same size, the sums over the zone give a mean frequency of 453 cm⁻¹, a zero-point energy of 84.3 meV per atom, and at 298 K an entropy of 26.2 and a heat capacity of 16.9 J/(K·mol of atoms). The lowest gap in the spectrum runs from 136 to 149 cm⁻¹.", "The remaining notes are on the crystal's structure and ground state.", "The crystal lies 23 meV per atom above another structure of this formula, one built by analogy with a form of TlBiS₂O₈, in space group C2/c."]}, "run_times": {"this_property": ["Our DFT code, r²SCAN single point, 13 runs (12 atoms, 72 k-points): 21 to 34 s each on 4 vCPUs (Intel Xeon), summing to 6.8 min.", "Our DFT code, r²SCAN single point, 29 runs (24 atoms, 36 k-points): 6 to 19 s each on 16 vCPUs, summing to 5.7 min.", "Our DFT code, r²SCAN DFPT permittivity and Born charges with their ground state (12 atoms, 75 k-points, further k-points of its own for the field's response): 11 s on 16 vCPUs (Intel Xeon).", "phonopy, phonon spectrum and thermal properties from given force constants (12 atoms): 8 s on 4 vCPUs (Intel Xeon).", "phonopy, phonon density of states from given force constants (12 atoms): 3 s on 4 vCPUs (Intel Xeon).", "phonopy, phonon dispersion from given force constants (12 atoms): 1 s on 4 vCPUs (Intel Xeon).", "Together these used 2.0 vCPU-hours."]}}